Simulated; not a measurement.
{"formula": "BiCoSe", "space_group": "P2_13", "property": "point defect", "of": {"defect": "Co vacancy"}, "method": {"name": "HSE06 supercell at one k-point, with the atoms held where r²SCAN left them after a search in PBEsol, and corrected for its size", "program": "VASP 6.6.1, with our DFT code for the band gap and the permittivities, and pydefect 0.10.1 for the correction"}, "notes": ["Charges from +3 to −3 were calculated, in a supercell of 48 atoms whose images lie 10.6 Å apart. There, at one mean-value k-point, away from Γ, VASP relaxed 21 defect structures with PBEsol, and then, with r²SCAN, the best at each charge that the defect held. A relaxation stops, often at its first step in the second functional, once it is predicted to gain under 4 meV more in the first or 8 meV in the second, and that gain is counted. One that runs out of steps may have up to 50 meV left. The size correction (after Kumagai and Oba) uses a static permittivity of 35, from our DFT code's perturbation theory with r²SCAN. That functional gives this crystal a direct gap of only 0.54 eV, so the permittivity is a rough one, from a coarse k-mesh that avoids the points of high symmetry.", "Each charge's spin was chosen at a k-point that splits degenerate levels, and in PBEsol unless another came close there, so a higher one may be the true one.", "HSE06 may make the gap of a non-magnetic compound of Co far too wide, as it does pyrite's by over 1 eV, so levels may lie nearer one edge or both than is given.", "The remaining notes are on the crystal's structure and ground state.", "Without spin–orbit coupling, the gap in r²SCAN of a compound of Pb, Bi or Po can be far wider than the real one, as it is in PbTe and Bi₂Te₃.", "With spin–orbit coupling a gap in r²SCAN is usually too narrow, so it needn't be nearer the real one than the gap without.", "r²SCAN puts the magnetic metals Cr, Fe and Co too low in energy beside many of their compounds, so this crystal's energy above the hull may be too high."], "caution": "Some of these results are doubtful; see the notes after them.", "values": {"host_band_gap_eV": 0.82, "stable_charges": null, "transition_levels": [{"charges": "+1/-1", "above_valence_band_eV": null, "below_conduction_band_eV": null}]}, "structure": {"cell": {"a": 6.133}, "sites": [["Bi", "4a", 0.3658, 0.3658, 0.3658], ["Co", "4a", 0.0172, 0.0172, 0.0172], ["Se", "4a", 0.6257, 0.6257, 0.6257]], "relaxed_in": "r²SCAN", "starting_structure": "a calculated one from the Alexandria database"}, "ground_state": {"method": "r²SCAN", "program": "our DFT code", "energy_above_hull_meV_per_atom": 115, "magnetic_order": "none"}, "notes_on_the_results": {"notes": ["VASP then ran HSE06 on seven of the defect's structures and on the perfect cell, with the atoms held. Those are the states that were stable in r²SCAN or might become so, and the hybrid hasn't tested any other charge. The valence-band top is the perfect cell's highest level, moved by r²SCAN's step from its k-point to the true top, and the gap of 0.8 eV is HSE06's by our DFT code. These values leave out spin–orbit coupling, which narrows the ground state's gap by 0.11 eV.", "A charge of −2 isn't counted, since its last carriers are probably the band's own, which only so small a cell holds near the defect.", "As the Fermi level rises through the gap, the defect's charge seems to go from +1 to −1, then −2. (+1/−1) isn't settled, and came out 0.27 eV above the valence-band top and 0.55 eV below the conduction-band bottom. It takes more than one electron at once, but there the charge 0 lies 0.03 eV higher, so near that a negative U isn't shown. (−1/−2) isn't settled, and came out 0.79 eV above the valence-band top and 0.03 eV below the conduction-band bottom.", "Counting from the valence-band top, the study from r²SCAN's energies, in the same gap, has (+1/−1) at 0.40 eV.", "At a charge of +1, with two unpaired electrons, its 3 nearest Se (at first 2.45 Å away) move about 0.1 Å outwards, and its 3 nearest Bi (at first 2.63 Å away) move about 0.05 Å outwards. At a charge of −1, with two unpaired electrons, its 3 nearest Se (at first 2.45 Å away) move about 0.1 Å outwards, and its 3 nearest Bi (at first 2.63 Å away) move by under 0.05 Å on average. At a charge of −2, with one unpaired electron, its 3 nearest Se (at first 2.45 Å away) move about 0.1 Å outwards, and its 3 nearest Bi (at first 2.63 Å away) move about 0.05 Å inwards.", "At a charge of +2, HSE06 leaves a force of 0.9 eV/Å, net of any in the perfect cell, on an atom of a localised state that misses being stable by 0.18 eV, so that state might gain up to some tenths of an eV by relaxing.", "At a charge of +1, −1 and −2 the host's own atoms have taken moments in the hybrid, which the runs without spin lack. That can make it far too stable, so these levels and energies can't be trusted. That near the conduction-band bottom, and at so high a charge, (−1/−2) may not lie in the gap at all, given the error of the correction for the cell's size.", "The study in r²SCAN has these doubts, which the hybrid hasn't tested. Two or more of the vacancy's holes can bond the anions around it in many ways, and the search began from few of those. In our tests on cations' vacancies a wider one lowered some states by over 1 eV, and changed the stable charges of 25 of 38, mostly by adding a positive one low in the gap. So at the charges that hold that many holes the energy may be too high, and a stable charge or a level may be missing or wrong.", "In r²SCAN another spin lay about as low at a charge of +1. The hybrid wasn't run with that spin, so such a charge may be more stable than it seems here.", "The remaining notes are on the crystal's structure and ground state.", "Learned potentials relaxed some other structures of this formula and put them higher, and DFT didn't calculate them, so one may still be lower."], "on_the_method": {"known_error": "This sort of defect wasn't checked systematically, but donors' levels deeper than 0.1 eV were 0.3 eV from measured ones on average, and anion vacancies' 0.5 eV."}}, "run_times": {"this_property": ["Our DFT code, HSE06 single point with band energies (12 atoms, 54 k-points, bands at 3 k-points): 2.3 min on 16 vCPUs (Intel Xeon).", "Our DFT code, HSE06 single point (12 atoms, 54 k-points): 58 s on 16 vCPUs (Intel Xeon).", "Our DFT code, r²SCAN single point with band energies (12 atoms, 5×5×5 k-mesh, bands at 4 k-points): 24 s on 4 vCPUs (Intel Xeon).", "Our DFT code, r²SCAN DFPT permittivity and Born charges with their ground state (12 atoms, 32 k-points): 28 min on 4 vCPUs (Intel Xeon).", "Our DFT code, r²SCAN DFPT Γ-point phonons with their ground state (12 atoms, 32 k-points): 23 min on 16 vCPUs (Intel Xeon).", "pydefect, finite-size charge corrections, 31 runs: 1 to 3 s each on 4 vCPUs (AMD EPYC), summing to 72 s.", "Its runs, timed or not, include those on the perfect crystal, and the semilocal search for the defect's structures."]}}